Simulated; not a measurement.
{"formula": "BaTcF6", "space_group": "R-3", "property": "magnetocrystalline anisotropy and orbital moments", "method": {"name": "r²SCAN with spin–orbit coupling, in the projected form, by second variation", "program": "dft", "known_error": "On insulators with first-row d³ or high-spin d⁵ ions in our tests, it missed the measured anisotropy by up to 0.35 meV per magnetic atom. On eight of those in the DFT code, second variation missed by up to 0.13 meV, which was half of that crystal's measured value, and gave the wrong sign for one with a tiny anisotropy. r²SCAN has no unique form for spins that can tilt. On 60 random magnets with small cells, in the DFT code but with older PAW data and coarser k-meshes, the spin–orbit part in its multicollinear form, which we trust less, differed from the projected form's by a median of 21%, and had the other sign for 6. In the projected form, second variation came within 10% of self-consistent runs for 56 of the 58 of those that had both."}, "notes": ["These values belong to the calculated collinear order, which may well not be the real one, and another order would have others.", "With 4d and 5d ions we have set three insulators against measurements, whose sizes are uncertain by a factor of two or three. For SrRu₂O₆ and NaOsO₃ r²SCAN gave the measured easy axis, but a smaller size, by up to about five times, or fifteen with canting left out. For (NH₄)₂ReF₆, with rubidium standing in for its ammonium, it gave about twice the size that a powder's susceptibility suggests, and the other sign.", "The anisotropy is for 0 K, and includes the dipolar energy. We haven't tested the orbital moments against measurements.", "The remaining notes are on the crystal's structure and ground state.", "r²SCAN can choose the wrong magnetic order, or give one to a crystal that really has none."], "caution": "The crystal's structure or ground state is in some doubt; see the notes after the results.", "values": {"anisotropy_constant_MJ_per_m3": -1.28, "anisotropy_energy_meV_per_magnetic_atom": -0.91, "easy_plane_at_right_angles_to": "c", "direction_is_clear_of_the_known_error": true, "field_that_turns_it_out_of_the_plane_T": 11, "spin_magnetisation_T": 0.3, "orbital_moments_μB": {"spins along c": {"Tc": -0.047, "F": 0.003}, "spins along a": {"Tc": -0.054, "F": 0.003}}}, "structure": {"cell": {"a": 7.385, "c": 7.293}, "sites": [["Ba", "3a", 0, 0, 0], ["Tc", "3b", 0, 0, 0.5], ["F", "18f", 0.0691, 0.2326, 0.6644]], "relaxed_in": "r²SCAN", "starting_structure": "a guess, made by putting other elements into another crystal's structure, and relaxing or resizing it with learned potentials"}, "ground_state": {"method": "r²SCAN", "program": "dft", "energy_above_hull_meV_per_atom": 0, "magnetic_order": "ferromagnetic", "kind_of_order_is_decided_in_this_method": false}, "notes_on_the_results": {"notes": ["Spin–orbit coupling is added to the collinear state by second variation. In r²SCAN the spin moments within atomic spheres are Tc 1.74, F 0.07 μB. Without spin–orbit coupling, and on a rough k-mesh, the gap is about 2.8 eV.", "The spins lie in the plane at right angles to c. Along c they cost 0.91 meV per magnetic atom more, so K = −1.28 MJ/m³.", "In meV per magnetic atom, the energy along a less that along c is made of −0.91 from spin–orbit coupling in second variation and +0.00 from the dipolar fields between the atoms (without a sample's shape). Half the change in each element's spin–orbit energy is Ba +0.00, Tc −0.92, F −0.01. That splits what two elements cause together equally between them, and would add up to the first part if second order were exact.", "Orbital moments are means over a site's atoms, projected on orthogonalised (Löwdin) atomic orbitals, in second variation, and positive where parallel to the atom's spin.", "As a magnet it has no easy axis, and so no magnetic hardness.", "The dipolar part is summed over the spin density of the run without spin–orbit coupling. It leaves out each atom's field on itself, taking an atom to be all the points that lie nearest to it. With touching spheres as the atoms, it would be −0.01 meV per magnetic atom, in place of +0.00.", "In its projected form, r²SCAN sees the spin density only along the direction that is being tested, so a tilt of the spins away from that direction has no exchange field.", "The finest k-mesh has 800 points, with a smearing of 0.05 eV. The directions are compared by their free energies at that smearing. The PAW data and the cutoff, of 627 eV, are the defaults of the DFT code.", "The remaining notes are on the crystal's structure and ground state.", "Learned potentials relaxed some other structures of this formula and put them higher, and DFT didn't calculate them, so one may still be lower.", "The magnetic order is undecided, since the lowest states are too close to rank with confidence.", "The gap depends on the order: in r²SCAN and on the same k-points, another state, with opposed spins and no net moment, has a gap that is 0.06 eV wider.", "Without a U, the gap in r²SCAN of a compound with moments on an open d shell can be several times too narrow."]}, "run_times": {"this_property": ["r²SCAN single point (8 atoms, 100 k-points, spin-polarised): 9 s on 4 vCPUs (Intel Xeon).", "NumPy and SciPy, dipolar sum over the spin density: 3 s on 4 vCPUs (Intel Xeon).", "r²SCAN single point with force-theorem magnetic anisotropy, continued from the converged state (8 atoms, 100 k-points, 800-point k-mesh for the non-self-consistent bands, spin-polarised): 60 s on 4 vCPUs (Intel Xeon).", "Together these used 4.8 vCPU-minutes."]}}